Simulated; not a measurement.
{"formula": "C20H22AuF6N2O6Sb", "space_group": "P-1", "property": "Mössbauer parameters", "of": {"nucleus": "197Au"}, "method": {"name": "r²SCAN+rVV10", "program": "dft", "known_error": "Those of linear gold(I) were 11 to 38% too small, and those of square-planar gold(III) up to 1.9 mm/s off, most of all where the measured one is near zero."}, "notes": ["Spin–orbit coupling is left out, which can move the gradients at and beside Au and Sb. In our tests it moved some heavy elements' by next to nothing, and Bi's in Bi₂Se₃ by over half.", "The remaining notes are on the crystal's structure and ground state.", "In a crystal of molecules, the gap in r²SCAN+rVV10 was typically 35 to 45% narrower than by G₀W₀ in our tests."], "structure": {"cell": {"a": 7.283, "b": 8.649, "c": 10.545, "alpha": 97.42, "beta": 108.35, "gamma": 103.72}, "sites": [["N", "2i", 0.1789, 0.898, 0.9429], ["H", "2i", 0.0367, 0.3308, 0.9428], ["H", "2i", 0.0705, 0.3585, 0.3146], ["H", "2i", 0.0835, 0.2801, 0.7882], ["H", "2i", 0.1375, 0.5585, 0.4185], ["H", "2i", 0.2083, 0.9405, 0.2465], ["H", "2i", 0.2787, 0.3117, 0.9512], ["H", "2i", 0.2709, 0.4174, 0.4771], ["H", "2i", 0.3007, 0.2156, 0.336], ["H", "2i", 0.3819, 0.8241, 0.2967], ["H", "2i", 0.4131, 0.0108, 0.4066], ["H", "2i", 0.4183, 0.3596, 0.7833], ["Au", "1a", 0, 0, 0], ["Sb", "1b", 0, 0, 0.5], ["C", "2i", 0.1492, 0.3493, 0.8942], ["C", "2i", 0.1944, 0.46, 0.3878], ["C", "2i", 0.2676, 0.8314, 0.8931], ["C", "2i", 0.3385, 0.5771, 0.8391], ["C", "2i", 0.3697, 0.7445, 0.8351], ["C", "2i", 0.3652, 0.9458, 0.3006], ["C", "2i", 0.3988, 0.2708, 0.2856], ["C", "2i", 0.4278, 0.4343, 0.2762], ["C", "2i", 0.4393, 0.4876, 0.7837], ["C", "2i", 0.4972, 0.8183, 0.769], ["O", "2i", 0.2072, 0.5205, 0.8993], ["O", "2i", 0.3336, 0.5295, 0.3252], ["O", "2i", 0.493, 0.0266, 0.2351], ["F", "2i", 0.0466, 0.9838, 0.6841], ["F", "2i", 0.1117, 0.8266, 0.4729], ["F", "2i", 0.259, 0.1535, 0.5531]], "relaxed_in": "r²SCAN+rVV10", "starting_structure": "a measured one from the Crystallography Open Database"}, "values": {"sites": {"Au": {"isomer_shift_mm_per_s": null, "quadrupole_splitting_mm_per_s": -6.65, "Vzz_1e21_V_per_m2": -62.2, "asymmetry": 0.2, "Vzz_axis": "towards a neighbouring N"}}}, "ground_state": {"method": "r²SCAN+rVV10", "program": "dft", "energy_above_hull_meV_per_atom": 284, "magnetic_order": "none"}, "notes_on_the_results": {"notes": ["The parameters are for atoms at rest. Velocities are for the γ ray of 77.3 keV. The splitting has the sign of eQVzz, for the ground level's tabulated quadrupole moment Q of +547 mb (Stone, IAEA, INDC(NDS)-0833, 2021).", "At Au the isomer shift comes out as +2.29 mm/s.", "By Löwdin's projections in the DFT code, Au's d orbitals hold 9.48 electrons, and dxy + dx²−y² − (dxz + dyz)/2 − dz² is +0.43, with z along the axis of Vzz. These counts move charge from anions to cations, so they compare only between sites with like neighbours, and to about 0.03 electron. A positive imbalance makes Vzz more positive, but uneven p orbitals, which aren't counted, often outweigh it.", "The isomer shift is against a source in Pt, from the density at the nucleus by a straight line that is fitted to the measured shifts of 12 sites. It misses those by nearly a fifth of their range, so the shift isn't given as a value.", "The remaining notes are on the crystal's structure and ground state.", "Its volume ends 5% smaller than in the measured structure from which it began. The calculation leaves out thermal and zero-point expansion."]}, "run_times": {"this_property": ["r²SCAN+rVV10 single point with electric field gradients (58 atoms, 75 k-points): 92 s on 4 vCPUs (Intel Xeon).", "r²SCAN+rVV10 single point (58 atoms, 75 k-points): 29 s on 16 vCPUs (AMD EPYC).", "Together these used 14 vCPU-minutes."]}}